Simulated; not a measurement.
{"formula": "Pt9ZnIn2", "space_group": "P4/mmm", "property": "relaxed structure and formation energy", "method": {"name": "r²SCAN", "program": "our DFT code", "known_error": "On alloys and other crystals with few anions or none in our tests, it missed measured formation enthalpies by 0.05 eV per atom and volumes by 1.5% on average. Its competing phases and elements may have used any of our builds. Put on one zero, their energies agreed within 0.13 meV per atom in nine of ten, but about one magnetic run in fifty ended in another state."}, "notes": ["A learned potential took the relaxation's first steps, and DFT finished it. No distortion of lower symmetry was looked for, except any that an order of spins or orbitals brings, so the crystal may be unstable against one.", "The values with spin–orbit coupling rest on a further run, with no atom moved. All the others leave it out. In our tests on six compounds, our DFT code and VASP differed by 0.01 eV per atom on average in the coupling's effect on the formation energy.", "The hull is built from a list of measured and predicted phases of these elements, in the same method. Most of those were relaxed by a learned potential and then loosely by DFT, which in a few left the potential's cell as it was.", "In our tests the cohesive energies of 22 transition metals missed by 0.4 eV per atom on average, and a compound carries its elements' errors in proportion.", "The states at the Fermi level are averaged over about 0.1 eV.", "A label such as Pt1 counts that element's sites, in the structure's order.", "The formation energy is relative to fcc Pt, hcp Zn and tetragonal In.", "Our list of phases has no other structure of this formula, so none was compared."], "values": {"formation_energy_eV_per_atom": -0.406, "energy_above_hull_meV_per_atom": 5, "cohesive_energy_eV_per_atom": 5.19, "band_gap_eV": 0.0, "states_at_fermi_level_per_eV_per_atom": 0.76, "unenhanced_sommerfeld_coefficient_mJ_per_K2_per_mol_of_atoms": 1.79, "density_g_per_cm3": 18.07, "volume_Å3_per_atom": 15.71, "magnetic_order": "none", "formation_energy_with_spin_orbit_eV_per_atom": -0.375, "band_gap_with_spin_orbit_eV": 0.0, "states_at_fermi_level_with_spin_orbit_per_eV_per_atom": 0.77, "dimensions_of_bonding": 3, "is_polar": false, "nearest_neighbours_Å": {"Pt–Pt": 2.74, "Pt–Zn": 2.74, "Pt–In": 2.81}, "neighbours": {"Pt1": "8 Pt at 2.74 Å and 4 Zn at 2.81 Å [cuboctahedron]", "Pt2": "8 Pt (4 at 2.81 and 4 at 2.84 Å) and 4 In at 2.85 Å [cuboctahedron]", "Pt3": "4 In at 2.81 Å and 8 Pt (4 at 2.84 and 4 at 2.85 Å) [cuboctahedron]", "Pt4": "8 Pt (2 at 2.74, 4 at 2.81 and 2 at 2.85 Å), 2 Zn at 2.74 Å and 2 In at 2.84 Å [cuboctahedron]", "Zn": "12 Pt (8 at 2.74 and 4 at 2.81 Å) [cuboctahedron]", "In": "12 Pt (4 at 2.81, 4 at 2.84 and 4 at 2.85 Å) [cuboctahedron]"}, "shortest_distances_of_other_pairs_Å": {"Zn–In": 3.92, "Zn–Zn": 3.98, "In–In": 3.98}, "lowest_mixture_of_other_formulas": [{"formula": "Pt3In", "space_group": "Pm-3m", "share_of_atoms": 0.667, "formation_energy_eV_per_atom": -0.433, "structure_is_from": "the Materials Project"}, {"formula": "Pt3Zn", "space_group": "Pm-3m", "share_of_atoms": 0.333, "formation_energy_eV_per_atom": -0.364, "structure_is_from": "the Materials Project"}], "energy_above_that_mixture_meV_per_atom": 5}, "structure": {"cell": {"a": 3.979, "c": 11.909}, "sites": [["Pt", "1a", 0, 0, 0], ["Pt", "2e", 0, 0.5, 0.5], ["Pt", "2g", 0, 0, 0.3295], ["Pt", "4i", 0, 0.5, 0.1581], ["Zn", "1c", 0.5, 0.5, 0], ["In", "2h", 0.5, 0.5, 0.3288]], "relaxed_in": "r²SCAN", "before_relaxation": {"source": "a calculated one from the Alexandria database", "space_group": "P4/mmm", "cell": {"a": 4.013, "c": 12.018}, "sites": [["Pt", "1a", 0, 0, 0], ["Pt", "2e", 0, 0.5, 0.5], ["Pt", "2g", 0, 0, 0.3297], ["Pt", "4i", 0, 0.5, 0.1583], ["Zn", "1c", 0.5, 0.5, 0], ["In", "2h", 0.5, 0.5, 0.3289]]}}, "notes_on_the_results": {"notes": ["The relaxed crystal is itself among the listed phases, one from Alexandria.", "No lower state came from starting with parallel spins."]}, "run_times": {"relaxation_and_ground_state": ["The learned potential PET-MAD, first guess at the structure, which DFT may not use (12 atoms): 14 s on 4 vCPUs (AMD EPYC).", "Our DFT code, r²SCAN single point, 5 runs (12 atoms): from 12 s (243 k-points, light settings) to 23 s (486 k-points) on 4 vCPUs (Intel Xeon), summing to 91 s.", "Our DFT code, r²SCAN relaxation (12 atoms, 196 k-points, 5 steps): 8 s on 16 vCPUs (AMD EPYC).", "Our DFT code, r²SCAN single point with band energies (12 atoms, 256 k-points, bands at 126 k-points): 11 s on 16 vCPUs (Intel Xeon).", "Our DFT code, r²SCAN single point with density of states (12 atoms, 150 k-points, 1,200-point k-mesh for the density of states): 9 s on 16 vCPUs (AMD EPYC).", "Our DFT code, r²SCAN+SOC single point with density of states (12 atoms, 150 k-points, 1,200-point k-mesh for the density of states): 37 s on 16 vCPUs (AMD EPYC).", "Together these used 24 vCPU-minutes."]}}